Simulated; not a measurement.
{"formula": "BiScO4", "space_group": "P2/c", "property": "band gap", "method": {"name": "HSE06, without phonons or spin–orbit coupling, but for the values that name the coupling", "program": "dft", "known_error": "In our tests on 150 semiconductors to which it gave 1 to 4 eV, HSE06 missed the measured gap by 0.3 eV on average, and was up to about 1 eV too narrow in ionic ones."}, "notes": ["The change that spin–orbit coupling makes to the gap is from HSE06 made self-consistent with it.", "Coordinates of k are in the reciprocal axes of the conventional cell."], "values": {"band_gap_eV": 2.58, "gap_type": "indirect, but nearly direct", "valence_top_at": "zone-boundary point k = (0, 0.5, 0)", "conduction_bottom_at": "Γ", "least_direct_gap_eV": 2.61, "least_direct_gap_at": "Γ", "band_gap_with_spin_orbit_eV": 2.63, "least_direct_gap_with_spin_orbit_eV": 2.66}, "structure": {"cell": {"a": 4.903, "b": 5.804, "c": 5.324, "beta": 91.31}, "sites": [["Bi", "2e", 0, 0.1751, 0.25], ["Sc", "2f", 0.5, 0.6643, 0.25], ["O", "4g", 0.2291, 0.1057, 0.9253], ["O", "4g", 0.2723, 0.3964, 0.4205]], "relaxed_in": "r²SCAN", "starting_structure": "a calculated one from the Open Quantum Materials Database"}, "ground_state": {"method": "r²SCAN", "program": "dft", "energy_above_hull_meV_per_atom": 23, "band_gap_eV": 1.56, "band_gap_with_spin_orbit_eV": 1.6, "magnetic_order": "none"}, "run_times": {"this_property": ["HSE06 single point with band energies, 2 runs (12 atoms, bands at 2 k-points): 9 s (36 k-points) and 19 s (60 k-points) on 16 vCPUs.", "HSE06+SOC single point with band energies (12 atoms, 36 k-points, bands at 2 k-points): 1.9 min on 16 vCPUs (Intel Xeon).", "Together these used 37 vCPU-minutes."]}}